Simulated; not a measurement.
{"title": "Zr dissolved in ScAl", "series": ["Guests in ScAl, on the Al site", "Guests in ScAl, on the Sc site", "Zr in intermetallic compounds, on a host atom's site"], "method": "Plane-wave PAW DFT in our DFT code, in a neutral periodic cell of the ideal crystal, of fixed size, at 0 K, with no zero-point energy or spin–orbit coupling. The learned potential PET-OMat-S 1.0 proposed starting structures, and gives none of the values. r²SCAN relaxed them with quicker settings: a 2×2×2 k-mesh, a smearing of 0.2 eV, coarser grids, larger cores for a host's late metals, and plane waves that fade out around 390 eV. r²SCAN's energies are single points at those structures, on a 5×5×5 mesh (interpolated from a coarser one) with that cutoff at 390 eV and a search for lower electronic and magnetic states, and are extrapolated from a smearing of 0.1 eV to none. PBEsol, RPBE and optB86b-vdW gave single points on the coarse mesh, with spin only where r²SCAN has moments and with those structures stretched to each one's own lattice, and take r²SCAN's correction for the mesh.", "definitions": "A solution energy is that of putting one guest atom in the crystal, and is positive where that costs energy. The guest comes from hexagonal close-packed Zr. A removed host atom goes to a reservoir at either of two limits. Each is where the host meets that pure element (hexagonal close-packed Sc; face-centred cubic Al) or, if that comes first, where the other element's vacancies cost nothing. Each method has its own limits, which are named as in r²SCAN. These are outer bounds, which ignore antisites, the host's other compounds and any that the guest would form. A relaxation volume is by how much the defect would swell a free crystal, from the cell's pressure. The strain energy is roughly what that swelling would take off the solution energy, and hasn't been taken off. A route's highest saddle includes the making of any vacancy, and so is its activation energy in equilibrium, along its easiest direction. Routes and sites that aren't listed aren't compared, and may be lower.", "known_errors": "These solution energies haven't been checked against measurements. In compounds, activation energies were on average 51% off the measured ones, and 9 of 10 were too high. That misses our mark for the values. In tests, a final mesh 1.6 times as dense moved 9 solution energies by 0.03 eV on average (0.9% of their size, and 0.06 eV at most). Cells of twice the size moved 15 solution energies by 0.05 eV on average (1.4% of their size, and 0.19 eV at most). VASP in our DFT code's place moved 9 solution energies by 0.01 eV on average (0.3% of their size, and 0.03 eV at most).", "doubts": ["Some of these results are doubtful; see the notes after them."], "host": {"name": "ScAl", "structure": "CsCl type", "space_group": "Pm-3m (221)", "r²SCAN lattice constants, Å": [3.371, 3.371, 3.371], "r²SCAN bulk modulus, GPa": 81, "supercell": "108 sites, at least 14.3 Å from their images", "formation energy, eV per atom": {"r²SCAN": -0.49, "PBEsol": -0.47, "RPBE": -0.43, "optB86b-vdW": -0.48}, "r²SCAN mean Bader charges, e": {"Sc": 1.28, "Al": -1.28}, "r²SCAN chemical potentials, in eV from the pure elements'": {"Sc-rich": {"Sc": 0.0, "Al": -0.98}, "Al-rich": {"Sc": -0.98, "Al": 0.0}}}, "sites": {"on the Sc site": {"solution energy, eV": {"against pure Sc": {"r²SCAN": 0.25, "PBEsol": 0.25, "RPBE": 0.22, "optB86b-vdW": 0.28}, "Sc-rich": {"r²SCAN": 0.25, "PBEsol": 0.25, "RPBE": 0.22, "optB86b-vdW": 0.28}, "Al-rich": {"r²SCAN": -0.74, "PBEsol": -0.68, "RPBE": -0.64, "optB86b-vdW": -0.67}}, "agreement": "r²SCAN, PBEsol, RPBE and optB86b-vdW put its value against pure Sc from 0.22 to 0.28 eV, a spread of 24% of r²SCAN's value.", "in r²SCAN": {"guest's nearest atoms' distances, Å": {"Al": [2.93, 2.93, 2.93, 2.93, 2.93, 2.93, 2.93, 2.93], "Sc": [3.35, 3.36, 3.36, 3.36, 3.36, 3.36]}, "guest's Bader charge, e": 0.73, "guest's Bader volume, Å³": 18.9, "guest's moment, μB": 0.0, "relaxation volume, Å³": -0.1, "those distances in the perfect crystal, Å": {"Al": [2.92, 2.92, 2.92, 2.92, 2.92, 2.92, 2.92, 2.92], "Sc": [3.37, 3.37, 3.37, 3.37, 3.37, 3.37]}, "guest's distance from the site, Å": 0.0, "largest move of a host atom, Å": 0.02, "strain energy of the fixed cell, eV": 0.0, "atoms around the guest (x y z from it, Å)": "Al -1.69 -1.69 1.69; Al -1.69 1.69 -1.69; Al -1.69 -1.69 -1.69; Al 1.69 -1.69 1.69; Al 1.69 -1.69 -1.70; Al -1.69 1.69 1.69; Al 1.69 1.69 -1.70; Al 1.69 1.69 1.70; Sc 3.35 0.00 0.00; Sc 0.00 3.36 0.00; Sc -3.36 0.00 0.00; Sc 0.00 0.00 3.36; Sc 0.00 -3.36 0.00; Sc 0.00 0.00 -3.36"}}, "on the Al site": {"solution energy, eV": {"against pure Al": {"r²SCAN": 0.67, "PBEsol": 0.72, "RPBE": 0.55, "optB86b-vdW": 0.67}, "Sc-rich": {"r²SCAN": -0.32, "PBEsol": -0.21, "RPBE": -0.31, "optB86b-vdW": -0.28}, "Al-rich": {"r²SCAN": 0.67, "PBEsol": 0.72, "RPBE": 0.55, "optB86b-vdW": 0.67}}, "agreement": "r²SCAN, PBEsol, RPBE and optB86b-vdW put its value against pure Al from 0.55 to 0.72 eV, a spread of 25% of r²SCAN's value.", "in r²SCAN": {"guest's nearest atoms' distances, Å": {"Sc": [2.98, 2.98, 2.98, 2.98, 2.98, 2.98, 2.98, 2.98], "Al": [3.23, 3.23, 3.24, 3.24, 3.24, 3.24]}, "guest's Bader charge, e": 0.05, "guest's Bader volume, Å³": 21.7, "guest's moment, μB": 0.75, "relaxation volume, Å³": 14.3, "those distances in the perfect crystal, Å": {"Sc": [2.92, 2.92, 2.92, 2.92, 2.92, 2.92, 2.92, 2.92], "Al": [3.37, 3.37, 3.37, 3.37, 3.37, 3.37]}, "guest's distance from the site, Å": 0.0, "largest move of a host atom, Å": 0.14, "strain energy of the fixed cell, eV": 0.02, "atoms around the guest (x y z from it, Å)": "Sc -1.72 1.72 -1.72; Sc -1.72 -1.72 -1.72; Sc -1.72 1.72 1.72; Sc -1.72 -1.72 1.72; Sc 1.72 -1.72 -1.72; Sc 1.72 1.72 -1.72; Sc 1.73 -1.72 1.72; Sc 1.72 1.72 1.72; Al 0.00 0.00 -3.23; Al 0.00 -3.23 0.00; Al 0.00 0.00 3.24; Al -3.24 0.00 0.00; Al 3.24 0.01 0.00; Al 0.00 3.24 0.00"}}}, "compared": {"Sc-rich": {"lowest of these sites": {"r²SCAN": "Al site", "PBEsol": "Al site", "RPBE": "Al site", "optB86b-vdW": "Al site"}, "each route's highest saddle over the guest on its lowest site, eV": {"by Sc vacancies": {"r²SCAN": 3.31, "PBEsol": 3.39, "RPBE": 2.88, "optB86b-vdW": 3.2}}}, "Al-rich": {"lowest of these sites": {"r²SCAN": "Sc site", "PBEsol": "Sc site", "RPBE": "Sc site", "optB86b-vdW": "Sc site"}, "each route's highest saddle over the guest on its lowest site, eV": {"by Sc vacancies": {"r²SCAN": 1.76, "PBEsol": 1.99, "RPBE": 1.48, "optB86b-vdW": 1.69}}}}, "notes_on_the_results": {"doubts": ["The route by Sc vacancies has doubts, which its own record lists."]}, "run_times": ["r²SCAN relaxation of the perfect supercell, in our DFT code (108 atoms): 83 s on 16 vCPUs (AMD EPYC).", "r²SCAN single points at the full cutoff, on the fine mesh with a search for lower electronic states, and on the coarse mesh, in our DFT code, 3 runs (108 atoms): 26 to 57 s each on one H100.", "single points in PBEsol, RPBE, optB86b-vdW, in our DFT code, 3 runs (108 atoms): 10 to 27 s each on one H100.", "relaxations of a reference crystal or molecule in each functional, in our DFT code, 8 runs (1 to 2 atoms): 5 to 22 s each on 8 vCPUs (AMD EPYC, Intel Xeon).", "a search for single sites' forms with the learned potential PET-OMat-S 1.0, which only proposes structures, 2 runs (108 atoms): 45 to 59 s each on 4 vCPUs (AMD EPYC).", "r²SCAN relaxations of one site, in our DFT code, 2 runs (108 atoms): 77 to 123 s each on 8 vCPUs (AMD EPYC 9755)."]}